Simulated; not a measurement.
{"formula": "CoNi7", "space_group": "P-6m2", "property": "shifts of the vibrations at Γ with pressure", "method": {"name": "harmonic modes at Γ, from force constants by displacements in r²SCAN, in cells with 2% less and more volume, with the shape and atoms relaxed, in the same magnetic order", "program": "The DFT code, with our own scripts for the modes and their slopes", "known_error": "In our only test on a metal, Sb, the slope was nearly twice the measured one, while in 14 insulators without moments, half of 62 measured slopes, all under 10 cm⁻¹ per GPa, were met within 0.4."}, "notes": ["A Grüneisen parameter is −d ln ν/d ln V, and a slope is that times the frequency over the bulk modulus, both at zero pressure and 0 K.", "In our tests, two codes' Grüneisen parameters differed by up to 0.15 for lines above 170 cm⁻¹, and mostly by up to 0.4 for those from 90 to 150, and none under 90 was compared. For a line near 90 cm⁻¹ that pressure softens fast, they were −5.9 and −4.4.", "In our tests on 20 non-magnetic metals in r²SCAN, 1.5 times the k-points along each axis changed the highest line's Grüneisen parameter by 3% or less in 18, and by 10 and 14% in the other two.", "The k-points can move a metal's low modes far: in our tests a denser mesh raised one by half in one metal, and made a large imaginary one real in another.", "The remaining notes are on the crystal's structure and ground state.", "r²SCAN puts the magnetic metals Cr, Fe and Co too low in energy beside many of their compounds, so one that has been made can seem unstable, most of all where that element is among its competing phases.", "r²SCAN can give a metal moments that are too large, or that the real one lacks, and can choose the wrong order."], "caution": "Some of these results are doubtful; see the notes after them.", "values": {"highest_mode_slope_cm-1_per_GPa": 3.3, "highest_mode_gruneisen_parameter": 2.5, "least_gruneisen_parameter_of_modes_from_50_cm-1": 1.6, "modes": [{"frequency_cm-1": 124, "symmetry": "E′", "allowed_in": "Raman and infrared", "gruneisen_parameter": 2.8, "slope_cm-1_per_GPa": 1.6, "kinetic_energy_and_motion": "Ni 91%"}, {"frequency_cm-1": 134, "symmetry": "A2′", "allowed_in": "neither Raman nor infrared", "gruneisen_parameter": 1.9, "slope_cm-1_per_GPa": 1.1, "kinetic_energy_and_motion": "Ni 100%"}, {"frequency_cm-1": 135, "symmetry": "A2″", "allowed_in": "infrared", "gruneisen_parameter": 6.6, "slope_cm-1_per_GPa": 4.0, "kinetic_energy_and_motion": "Ni 99%"}, {"frequency_cm-1": 148, "symmetry": "E′", "allowed_in": "Raman and infrared", "gruneisen_parameter": 1.6, "slope_cm-1_per_GPa": 1.1, "kinetic_energy_and_motion": "Ni 78%, Co 22%"}, {"frequency_cm-1": 157, "symmetry": "E″", "allowed_in": "Raman", "gruneisen_parameter": 2.6, "slope_cm-1_per_GPa": 1.8, "kinetic_energy_and_motion": "Ni 100%"}, {"frequency_cm-1": 190, "symmetry": "E′", "allowed_in": "Raman and infrared", "gruneisen_parameter": 2.65, "slope_cm-1_per_GPa": 2.3, "kinetic_energy_and_motion": "Ni 83%, Co 17%"}, {"frequency_cm-1": 196, "symmetry": "A2″", "allowed_in": "infrared", "gruneisen_parameter": 3.74, "slope_cm-1_per_GPa": 3.3, "kinetic_energy_and_motion": "Co 75%, Ni 25%"}, {"frequency_cm-1": 212, "symmetry": "A2′", "allowed_in": "neither Raman nor infrared", "gruneisen_parameter": 2.2, "slope_cm-1_per_GPa": 2.1, "kinetic_energy_and_motion": "Ni 100%"}, {"frequency_cm-1": 226, "symmetry": "E″", "allowed_in": "Raman", "gruneisen_parameter": 2.96, "slope_cm-1_per_GPa": 3.0, "kinetic_energy_and_motion": "Ni 100%"}, {"frequency_cm-1": 258, "symmetry": "E′", "allowed_in": "Raman and infrared", "gruneisen_parameter": 2.43, "slope_cm-1_per_GPa": 2.8, "kinetic_energy_and_motion": "Ni 70%, Co 30%"}, {"frequency_cm-1": 261, "symmetry": "A1′", "allowed_in": "Raman", "gruneisen_parameter": 2.65, "slope_cm-1_per_GPa": 3.1, "kinetic_energy_and_motion": "Ni 100%"}, {"frequency_cm-1": 271, "symmetry": "A1′", "allowed_in": "Raman", "gruneisen_parameter": 2.71, "slope_cm-1_per_GPa": 3.3, "kinetic_energy_and_motion": "Ni 100%"}, {"frequency_cm-1": 283, "symmetry": "E′", "allowed_in": "Raman and infrared", "gruneisen_parameter": 2.63, "slope_cm-1_per_GPa": 3.4, "kinetic_energy_and_motion": "Ni 91%"}, {"frequency_cm-1": 292, "symmetry": "A2″", "allowed_in": "infrared", "gruneisen_parameter": 2.5, "slope_cm-1_per_GPa": 3.3, "kinetic_energy_and_motion": "Ni 89%"}], "bulk_modulus_GPa": 221, "percent_change_of_axes_for_1_percent_of_volume": {"a": 0.32, "c": 0.36}}, "structure": {"cell": {"a": 4.915, "c": 4.034}, "sites": [["Co", "1a", 0, 0, 0], ["Ni", "1d", "1/3", "2/3", 0.5], ["Ni", "3j", 0.4999, 0.5001, 0], ["Ni", "3k", 0.8335, 0.1665, 0.5]], "relaxed_in": "r²SCAN", "starting_structure": "a calculated one from the Alexandria database"}, "ground_state": {"method": "r²SCAN", "program": "dft", "energy_above_hull_meV_per_atom": 46, "magnetic_order": "ferromagnetic"}, "notes_on_the_results": {"notes": ["If it's really a metal, free electrons largely hide the infrared lines.", "In at least one of the cells the forces are far from proportional to the displacements, so these figures are rough.", "A separate calculation of its harmonic spectrum, by frozen waves, found no imaginary mode at its own wavevectors.", "The remaining notes are on the crystal's structure and ground state.", "Another structure of this formula, one from Alexandria in space group Fm-3m, lies 35 meV per atom below the crystal."]}, "run_times": {"this_property": ["r²SCAN relaxation in a fixed cell, 7 runs (8 atoms, 1,200 k-points, spin-polarised): from 28 s (1 step) to 47 s (3 steps) on 16 vCPUs (AMD EPYC), summing to 4.2 min.", "r²SCAN finite-difference Γ-point phonons with their ground state, 3 runs (8 atoms, 1,200 k-points, spin-polarised): 8.6 to 44 min each on 16 vCPUs, summing to 79 min.", "Together these used 22 vCPU-hours."]}}